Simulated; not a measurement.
{"formula": "CeTe4Br6", "space_group": "C2/m", "property": "spin–orbit splittings at the band edges", "method": {"name": "r²SCAN with spin–orbit coupling", "program": "dft", "known_error": "In our tests on 11 semiconductors with no atom heavier than tellurium, r²SCAN's split-off energies were typically 5% under the measured ones (in Carrier and Wei, arXiv:cond-mat/0403409), while its gaps are usually too narrow, and its spin splittings have had only one test against measurement (Sakano et al., arXiv:1205.3005)."}, "notes": ["The bands, and so the gap, were made self-consistent with spin–orbit coupling, with no atom moved.", "The crystal has an inversion, which with time reversal keeps every level twofold, so no band's spins are split.", "Coordinates of k are in the reciprocal axes of the conventional cell.", "The remaining notes are on the crystal's structure and ground state.", "r²SCAN leaves the 4f electron of trivalent Ce at the Fermi level, which can make an insulator a metal. A partly filled 4f shell has several states in r²SCAN, and a calculation can end in one that is up to 0.1 eV per atom above the lowest."], "caution": "The crystal's structure or ground state is in some doubt; see the notes after the results.", "values": {"r²SCAN_gap_without_the_coupling_eV": 0.85, "r²SCAN_gap_with_the_coupling_eV": 0.81, "valence_top_at": "zone-boundary point k = (1, 0, 0)", "conduction_bottom_at": "zone-boundary point k = (0.5, 0.5, −0.5)", "valence_spin_splitting_meV": 0, "valence_spin_splitting_coefficient_α_eV_Å": 0, "conduction_spin_splitting_meV": 0, "conduction_spin_splitting_coefficient_α_eV_Å": 0}, "structure": {"cell": {"a": 11.818, "b": 10.281, "c": 7.03, "beta": 108.33}, "sites": [["Ce", "2a", 0, 0, 0], ["Te", "4h", 0, 0.3121, 0.5], ["Te", "4i", 0.4213, 0, 0.6972], ["Br", "4i", 0.1285, 0, 0.7347], ["Br", "8j", 0.1549, 0.1927, 0.217]], "relaxed_in": "r²SCAN+rVV10", "starting_structure": "a calculated one from the Alexandria database"}, "ground_state": {"method": "r²SCAN+rVV10", "program": "dft", "energy_above_hull_meV_per_atom": 68, "magnetic_order": "none"}, "notes_on_the_results": {"notes": ["Without the coupling, neither edge is a threefold level that lies clear of the other bands, so no split-off energy is given.", "The remaining notes are on the crystal's structure and ground state.", "The crystal's relaxation began in space group P-1 with 11 atoms in the primitive cell, and ended within 0.03 Å of the higher symmetry of space group C2/m.", "In our tests on crystals of molecules, so narrow a gap in r²SCAN+rVV10 was typically 25 to 40% narrower than HSE06's, which may itself be too narrow.", "Its Ce comes out tetravalent, with no moment, which is doubtful in a compound without N, O, F or Cl: in our tests Ce was trivalent in all 30 such compounds that had a gap and a measured structure, though most of their formulas ask for that. So the real crystal, if it exists, may have moments on Ce, and then a narrower gap or none, whatever the method's usual error."]}, "run_times": {"this_property": ["r²SCAN single point (11 atoms, 36 k-points): 18 s on 4 vCPUs (Intel Xeon).", "r²SCAN single point (11 atoms, 96 k-points): 10 s on 16 vCPUs (Intel Xeon).", "r²SCAN single point with band energies, 3 runs (11 atoms, 60 k-points): from 15 s (bands at 38 k-points) to 24 s (bands at 179 k-points) on 16 vCPUs (Intel Xeon), summing to 55 s.", "r²SCAN+SOC single point with band energies (11 atoms, 36 k-points, with a search for the band edges over many further k-points): 26 s on 16 vCPUs (Intel Xeon).", "Together these used 25 vCPU-minutes."]}}